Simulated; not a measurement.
{"formula": "Mg5Ga3", "space_group": "Fmmm", "property": "Bader charges", "method": {"name": "r²SCAN, with Bader's analysis of the density", "program": "our DFT code", "known_error": "In our tests on over 100 crystals, our DFT code's and VASP's mean charges of an element differed by 0.01 e in the median, and by about 0.3 e at most, in perchlorates, where our DFT code's match a calculation with all the electrons."}, "notes": ["Sites are numbered by element in the order of the structure's list, and are given only where an element's atoms differ by 0.05 e or more.", "A Bader charge is not an oxidation state: in a salt it's usually smaller, and in an alloy it also counts how the atoms share the space.", "Our own script averages the atoms' charges, and gives any maximum of the density on a bond between two like atoms of a non-metal or metalloid to those atoms.", "Electrons between the atoms, as in an electride, count as an atom's unless the density has a maximum there."], "values": {"mean_charges_e": {"Mg": 1.38, "Ga": -2.3}, "charges_of_unlike_sites_e": {"Mg1": 1.18, "Mg2": 1.43, "Ga1": -2.35, "Ga2": -2.27}, "mean_basin_volumes_Å3": {"Mg": 8.0, "Ga": 38.2}}, "structure": {"cell": {"a": 6.098, "b": 8.25, "c": 12.305}, "sites": [["Mg", "4a", 0, 0, 0], ["Mg", "16j", 0.25, 0.25, 0.129], ["Ga", "4b", 0, 0, 0.5], ["Ga", "8i", 0, 0, 0.2435]], "relaxed_in": "r²SCAN", "starting_structure": "a calculated one from the Alexandria database"}, "ground_state": {"method": "r²SCAN", "program": "our DFT code", "energy_above_hull_meV_per_atom": 67, "magnetic_order": "none"}, "notes_on_the_results": {"notes": ["The remaining notes are on the crystal's structure and ground state.", "Another structure of this formula, one built by analogy with a form of Ca₅Ga₃, in space group I4/mcm, lies 37 meV per atom below the crystal."]}, "run_times": {"this_property": ["Our DFT code, r²SCAN single point with Bader charges (8 atoms, 576 k-points): 42 s on 4 vCPUs (Intel Xeon)."]}}